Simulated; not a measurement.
{"formula": "Ac4PtSe3", "space_group": "Cmmm", "property": "vacancy", "of": {"defect": "Ac vacancy", "site": ["Ac", "4i", 0, 0.2489, 0], "charge": 0}, "method": {"name": "r²SCAN+rVV10 supercell, relaxed in a fixed cell", "program": "dft", "known_error": "In 25 pure metals the vacancy's energy was 0.3 eV from the measured one on average and up to 1.1 eV off; no alloy or metallic compound was checked, and of magnetic compounds only two oxides, whose O vacancies were 0.3 and 0.9 eV too high."}, "notes": ["It is in a supercell of 48 atoms that repeats every 11.7 Å.", "In the compound the chemical potential of Ac is at most its element's, and wherever it is lower, the vacancy costs less by as much.", "An element's sites are numbered in the order in which the structure lists them.", "The values leave out spin–orbit coupling."], "values": {"formation_energy_with_its_atom_put_in_its_element_eV": 2.55, "the_same_with_no_atom_moved_eV": 2.8, "element_as": "fcc Ac (space group Fm-3m)", "change_of_net_moment_muB": 0.0}, "structure": {"cell": {"a": 9.099, "b": 12.826, "c": 4.338}, "sites": [["Pt", "2a", 0, 0, 0], ["Ac", "4h", 0.2287, 0, 0.5], ["Ac", "4i", 0, 0.2489, 0], ["Se", "2b", 0.5, 0, 0], ["Se", "4f", 0.25, 0.25, 0.5]], "relaxed_in": "r²SCAN+rVV10", "starting_structure": "a calculated one from the Alexandria database"}, "ground_state": {"method": "r²SCAN+rVV10", "program": "dft", "energy_above_hull_meV_per_atom": 14, "magnetic_order": "none"}, "notes_on_the_results": {"notes": ["Of the sites that DFT relaxed, the cheapest is Ac2.", "Relaxing moves the nearest atoms: 5 Se by up to 0.18 Å outwards; 1 Pt by 0.20 Å outwards.", "A learned potential (PET-OMat) gave DFT its first guesses, and found no other low minimum by pushing the atoms around this vacancy. Also relaxed: Ac1, 0.87 eV higher (its largest move is Pt's 0.16 Å). That comparison is only on the relaxation's coarser k-points."]}, "run_times": {"this_property": ["The learned potential PET-OMat, relaxations of a supercell with a vacancy (47 atoms, 2 defect positions): 27 s on 16 vCPUs (AMD EPYC).", "r²SCAN+rVV10 relaxation in a fixed cell, 3 runs (15 k-points): from 15 min to 19 min (both of those: 47 atoms, 4 steps) on 16 vCPUs (Intel Xeon), summing to 50 min.", "r²SCAN+rVV10 single point, 8 runs: from 50 s (8 atoms, 600 k-points) to 58 min (47 atoms, 100 k-points) on 16 vCPUs (Intel Xeon), summing to 2.2 h.", "r²SCAN+rVV10 single point (8 atoms, 90 k-points): 54 s on 4 vCPUs (Intel Xeon).", "Together these used 48 vCPU-hours.", "Its runs, timed or not, include those on the perfect crystal, but not any shared ones behind its element's energy."]}}